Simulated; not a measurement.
{"formula": "Ho6NpO12", "space_group": "R-3", "property": "magnetic ground state among collinear orders", "method": {"name": "r²SCAN", "program": "our DFT code", "known_error": "On compounds of Ce, Yb and the actinides in our tests, it told rightly whether a magnet has a net moment or is an antiferromagnet in 29 of 41, and gave moments to 30 of 43 that have no magnetic order."}, "notes": ["The moments are spins alone, and a site's is that within a sphere whose radius is about 0.4 of its atom's shortest bond.", "A label such as O2 counts that element's sites, in the structure's order.", "The values with spin–orbit coupling rest on a further run, with no atom moved and the spins started along c. All the others leave it out. That run, and the one without it on the same k-points, are VASP's in r²SCAN, since our DFT code can't add it with our PAW files that hold 4f electrons in the core. VASP's hold them there too. A small change in an actinide's spin doesn't show that the coupling matters little.", "Ho is calculated as trivalent, with its 4f electrons held in the core, so their moment and levels are left out. Its PAW file is pslibrary's, regenerated with an added f projector that was set by agreement with VASP.", "A partly filled 5f shell has several states in r²SCAN, and a calculation can end in one that is up to 0.1 eV per atom above the lowest, with another gap and another ranking of the magnetic orders.", "The moments on neptunium are the spins alone, without the orbital moment, which opposes the spin and is usually as large or larger. The real moments on neptunium, and their order, may be quite different, or they may vanish.", "r²SCAN puts the filled 5f levels of neptunium too high and the empty ones too low, so the real gap may be much wider than r²SCAN's, as it was by 1.5 to 2 eV in our tests of three dioxides.", "With spin–orbit coupling a gap in r²SCAN is usually too narrow, so it needn't be nearer the real one than the gap without.", "The ground state's values with spin–orbit coupling are our DFT code's without it, plus the changes that VASP finds in r²SCAN, since our DFT code can't add it with our PAW files that hold 4f electrons in the core."], "caution": "Some of these results are doubtful; see the notes after them.", "values": {"magnetic_order_without_4f_moments": "ferromagnetic", "kind_of_order_is_decided_in_this_method": false, "net_moment_without_4f_moments_μB_per_formula_unit": 1.0, "magnetisation_without_4f_moments_T": 0.045, "site_moments_without_4f_moments_μB": {"Np": 1.02, "O2": -0.04}, "with_spin_orbit": {"sizes_of_spin_moments_without_4f_moments_μB": {"Np": 0.97}, "net_spin_moment_without_4f_moments_μB_per_formula_unit": 0.93}, "without_it_on_the_same_k_points": {"sizes_of_spin_moments_without_4f_moments_μB": {"Np": 1.03}, "net_spin_moment_without_4f_moments_μB_per_formula_unit": 1.0}, "list_of_orders": [{"order": "spins opposed in all of the Np–Np pairs at 6.48 Å", "energy_meV_per_magnetic_atom": -0.2}, {"order": "spins opposed in 2/3 of the Np–Np pairs at 6.48 Å", "energy_meV_per_magnetic_atom": -0.1}, {"order": "spins opposed in 1/3 of the Np–Np pairs at 6.48 Å", "energy_meV_per_magnetic_atom": 0.0}, {"order": "parallel spins", "energy_meV_per_magnetic_atom": 0}]}, "structure": {"cell": {"a": 9.849, "c": 9.303}, "sites": [["Ho", "18f", 0.0381, 0.2517, 0.6411], ["Np", "3a", 0, 0, 0], ["O", "18f", 0.0308, 0.2206, 0.3981], ["O", "18f", 0.0367, 0.1961, 0.8866]], "relaxed_in": "r²SCAN", "starting_structure": "a calculated one from the Alexandria database"}, "ground_state": {"method": "r²SCAN", "program": "our DFT code", "energy_above_hull_meV_per_atom": 0}, "notes_on_the_results": {"notes": ["By their coarse meshes of k-points, the list's energies can be several meV off.", "The magnetic order is undecided, since the lowest states are too close to rank with confidence. One of them has opposed spins and no net moment, and the values are for another.", "No state is clearly lower than this one, of those found from five collinear starts. The list's distances and energies, per Np, are from rougher runs with fewer k-points, on the structure relaxed from parallel spins. With the full k-points, and relaxed only where that promised a gain, the best other state lies 0.1 meV per Np lower. That is so slight that parallel spins are shown by convention. The list leaves out the state without moments, which lies at +649.", "The ground state's band edges weren't searched for again with spin–orbit coupling, so its gap with that may be too wide."]}}